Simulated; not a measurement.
{"formula": "La4N2Te2S", "space_group": "C2/m", "property": "band gap under pressure", "method": {"name": "r²SCAN+rVV10, from cells of slightly less and more volume with the shape and atoms relaxed, at 0 K", "program": "dft", "known_error": "In our tests of r²SCAN on nine mostly stiff crystals without moments, the gap's dE/d ln V was on average 1.0 eV from the measured one and its dE/dP 7 meV per GPa, though a soft crystal's error per GPa can be many times that."}, "notes": ["The slopes leave out spin–orbit coupling, which can change them.", "The remaining notes are on the crystal's structure and ground state.", "Without spin–orbit coupling, a narrow gap in r²SCAN+rVV10 of a compound of Sb, Te, Hg or Tl can be too wide as well as too narrow."], "values": {"gap_slope_with_pressure_meV_per_GPa": -43.9, "gap_slope_with_log_volume_eV": 2.51, "least_direct_gap_slope_with_log_volume_eV": 2.51, "hydrostatic_bulk_modulus_GPa": 57.2}, "structure": {"cell": {"a": 15.764, "b": 4.182, "c": 7.666, "beta": 109.65}, "sites": [["La", "4i", 0.21, 0, 0.1558], ["La", "4i", 0.4636, 0, 0.2346], ["N", "4i", 0.3281, 0, 0.0208], ["Te", "4i", 0.1319, 0, 0.5364], ["S", "2a", 0, 0, 0]], "relaxed_in": "r²SCAN+rVV10", "starting_structure": "a calculated one from the Alexandria database"}, "ground_state": {"method": "r²SCAN+rVV10", "program": "dft", "energy_above_hull_meV_per_atom": 0, "band_gap_eV": 0.83, "band_gap_with_spin_orbit_eV": 0.74, "magnetic_order": "none"}, "notes_on_the_results": {"notes": ["With 2% less and more volume (steps of 0.02 in ln V), and the shape and atoms relaxed, the pressure changes by +1.20 and −1.09 GPa, which is a bulk modulus of 57.2 GPa. Each 1% of volume changes a by 0.41%, b by 0.26% and c by 0.33%, and the angles too.", "The r²SCAN+rVV10 gap changes by −51 meV when squeezed and by +49 meV when stretched, so dE/d ln V is 2.51 eV and dE/dP is −43.9 meV per GPa.", "The gap stays direct, so the least direct gap has nearly the same slope."]}, "run_times": {"this_property": ["r²SCAN+rVV10 relaxation in a fixed cell, 7 runs (9 atoms, 160 k-points): from 11 s (1 step) to 23 s (5 steps) on 16 vCPUs (AMD EPYC), summing to 2.2 min.", "r²SCAN+rVV10 single point with band energies, 3 runs (9 atoms, bands at 44 k-points): from 8 s (108 k-points) to 10 s (96 k-points) on 16 vCPUs (AMD EPYC), summing to 27 s.", "Together these used 42 vCPU-minutes."]}}